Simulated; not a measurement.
{"formula": "Ag3Ni3PtO8", "space_group": "C2/m", "property": "band gap", "method": {"name": "HSE06, without phonons or spin–orbit coupling", "program": "dft", "known_error": "In our tests HSE06 and r²SCAN disagreed on which magnets are half-metals, as on Co₂MnSi and Co₂FeSi, and we have no test of one spin's gap against measurement."}, "notes": ["HSE06 exaggerates a metal's splitting of the spins, and can make a half-metal of one that really has no such gap, or no moments.", "The calculation keeps the crystal's symmetry, so it could miss a gap that needs orbitals or charges to order, or atoms to pair.", "Spin–orbit coupling, which is left out, can open a gap in a partly filled 4d or 5d shell.", "The remaining notes are on the crystal's structure and ground state.", "r²SCAN+U can choose the wrong magnetic order, or give one to a crystal that really has none."], "caution": "The crystal's structure or ground state is in some doubt; see the notes after the results.", "values": {"band_gap_eV": 0.0, "gap_of_one_spin_eV": 2.61, "sizes_of_the_largest_moments_within_atomic_spheres_μB": {"Ni": 1.26, "O": 0.15}}, "structure": {"cell": {"a": 10.403, "b": 5.886, "c": 7.26, "beta": 122.01}, "sites": [["Ag", "2a", 0, 0, 0], ["Ag", "4e", 0.25, 0.25, 0], ["Ni", "2c", 0, 0, 0.5], ["Ni", "4f", 0.25, 0.25, 0.5], ["Pt", "2d", 0, 0.5, 0.5], ["O", "4i", 0.1113, 0, 0.3429], ["O", "4i", 0.3882, 0, 0.6524], ["O", "8j", 0.1429, 0.2487, 0.67]], "relaxed_in": "r²SCAN+U (U = 2.4 eV on Ni)", "starting_structure": "a calculated one from the Alexandria database"}, "ground_state": {"method": "r²SCAN+U", "program": "dft", "energy_above_hull_meV_per_atom": 44, "band_gap_eV": 0.0, "band_gap_with_spin_orbit_eV": 0.0, "magnetic_order": "ferromagnetic"}, "notes_on_the_results": {"notes": ["It is a half-metal in HSE06: the minority spin has a gap of 2.61 eV, with the Fermi level about 0.3 eV above the gap's lower edge.", "In r²SCAN+U it isn't a half-metal.", "The remaining notes are on the crystal's structure and ground state.", "The crystal comes out as a metal with its U, which suits insulators: a U favours moments, and an order of charges or orbitals that would open a gap can be missed."]}, "run_times": {"this_property": ["HSE06 single point with band energies, 2 runs (15 atoms, 100 k-points, bands at 9 k-points, spin-polarised): 1.7 to 2.1 min each on 16 vCPUs (AMD EPYC).", "PBEsol+U single point, 2 runs (15 atoms, 16 k-points, spin-polarised): 9 to 10 s each on 4 vCPUs (AMD EPYC).", "PBEsol+U search for the lowest filling of the orbitals (15 atoms, 16 k-points, spin-polarised, light settings): 11 s on 4 vCPUs (AMD EPYC).", "Together these used 64 vCPU-minutes."]}}